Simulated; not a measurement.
{"formula": "Sr2Rh2Cu", "space_group": "Immm", "property": "electric field gradients and quadrupole couplings", "method": {"name": "r²SCAN", "program": "dft", "known_error": "In our tests on 74 crystals, none a known magnet or with a U, 83 quadrupole couplings lay typically 10% from the measured ones, but small ones can be far off, and in four salts with nearly degenerate d orbitals Fe's Mössbauer splittings were mostly 1.6 to 3 times too large."}, "notes": ["The gradients are for atoms at rest. Vzz is the tensor's principal value of largest size. A coupling is the size of eQVzz/h, for the isotope's tabulated quadrupole moment Q (Stone, IAEA, INDC(NDS)-0833, 2021).", "The gradients are those of the magnetic state, whose order, uneven filling of the orbitals or slight distortion can give a site a gradient or an asymmetry that the structure's symmetry forbids. Where it makes a site's atoms differ, the largest is given. An NQR line leaves out the hyperfine field of that order, which would split it.", "The remaining notes are on the crystal's structure and ground state.", "r²SCAN can give a metal moments that are too large, or that the real one lacks, and can choose the wrong order."], "caution": "Some of these results are doubtful; see the notes after them.", "structure": {"cell": {"a": 4.464, "b": 5.271, "c": 9.416}, "sites": [["Sr", "4i", 0, 0, 0.306], ["Rh", "4g", 0, 0.2536, 0], ["Cu", "2b", 0, 0.5, 0.5]], "relaxed_in": "r²SCAN", "starting_structure": "a calculated one from the Alexandria database"}, "values": {"sites": {"Sr": {"Vzz_1e21_V_per_m2": -6.51, "asymmetry": 0.7, "isotope": "87Sr", "quadrupole_coupling_size_MHz": 48.0, "highest_NQR_line_MHz": 7.68}, "Rh": {"Vzz_1e21_V_per_m2": 2.42, "asymmetry": 0.77}, "Cu": {"Vzz_1e21_V_per_m2": -4.06, "asymmetry": 0.96, "Vzz_axis": "along a", "isotope": "63Cu", "quadrupole_coupling_size_MHz": 21.6, "highest_NQR_line_MHz": 12.3}}}, "ground_state": {"method": "r²SCAN", "program": "dft", "energy_above_hull_meV_per_atom": 20, "magnetic_order": "antiferromagnetic"}, "notes_on_the_results": {"notes": ["By Löwdin's projections, Cu's d orbitals hold 9.72 electrons, and dxy + dx²−y² − (dxz + dyz)/2 − dz² is +0.06, with z along the axis of Vzz. These counts move charge from anions to cations, so they compare only between sites with like neighbours, and to about 0.03 electron. A positive imbalance makes Vzz more positive, but uneven p orbitals, which aren't counted, often outweigh it.", "At Sr and Rh, a coarser mesh of k-points may change the gradient by up to a quarter, or by 0.04 × 10²¹ V/m² where it is small.", "Where the asymmetry is near 1, Vzz's sign and axis say little.", "The remaining notes are on the crystal's structure and ground state.", "The ground state leaves out spin–orbit coupling, which is strong on Rh, and can change or remove the moments, and with them the order and any gap."]}, "run_times": {"this_property": ["r²SCAN single point with electric field gradients, 2 runs (10 atoms, spin-polarised): 91 s (864 k-points) and 3.8 min (1,944 k-points) on 16 vCPUs (AMD EPYC).", "r²SCAN single point (10 atoms, 480 k-points, spin-polarised): 51 s on 16 vCPUs (AMD EPYC).", "Together these used 98 vCPU-minutes."]}}